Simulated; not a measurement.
{"formula": "HfTiSbP", "space_group": "P-3m1", "property": "Bader charges", "method": {"name": "r²SCAN, with Bader's analysis of the density", "program": "our DFT code", "known_error": "In our tests on over 100 crystals, our DFT code's and VASP's mean charges of an element differed by 0.01 e in the median, and by about 0.3 e at most, in perchlorates, where our DFT code's match a calculation with all the electrons."}, "notes": ["Sites are numbered by element in the order of the structure's list, and are given only where an element's atoms differ by 0.05 e or more.", "A Bader charge is not an oxidation state: in a salt it's usually smaller, and in an alloy it also counts how the atoms share the space.", "Our own script averages the atoms' charges, and gives any maximum of the density on a bond between two like atoms of a non-metal or metalloid to those atoms.", "Electrons between the atoms, as in an electride, count as an atom's unless the density has a maximum there.", "The values leave out spin–orbit coupling."], "caution": "The crystal's structure or ground state is in some doubt; see the notes after the results.", "structure": {"cell": {"a": 3.725, "c": 12.838}, "sites": [["Hf", "2d", "1/3", "2/3", 0.1077], ["Ti", "2d", "1/3", "2/3", 0.4042], ["Sb", "2d", "1/3", "2/3", 0.7381], ["P", "1a", 0, 0, 0], ["P", "1b", 0, 0, 0.5]], "relaxed_in": "r²SCAN", "starting_structure": "a calculated one from the Open Quantum Materials Database"}, "values": {"mean_charges_e": {"Hf": 1.61, "Ti": 1.41, "Sb": -1.17, "P": -1.85}, "charges_of_unlike_sites_e": {"P1": -1.95, "P2": -1.76}, "mean_basin_volumes_Å3": {"Hf": 14.2, "Ti": 10.6, "Sb": 29.6, "P": 22.7}}, "ground_state": {"method": "r²SCAN", "program": "our DFT code", "energy_above_hull_meV_per_atom": 8, "magnetic_order": "none"}, "notes_on_the_results": {"notes": ["The remaining notes are on the crystal's structure and ground state.", "Another structure of this formula, one from OQMD in space group P6_3mc, lies 6 meV per atom below the crystal."]}, "run_times": {"this_property": ["Our DFT code, r²SCAN single point with Bader charges (8 atoms, 676 k-points): 27 s on 4 vCPUs (Intel Xeon)."]}}